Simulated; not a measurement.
{"formula": "Nb2Te4O13", "space_group": "P-1", "property": "effective masses", "method": {"name": "r²SCAN without spin–orbit coupling or phonons, as the bare bands' conductivity masses, averaged over each edge's carriers at 300 K", "program": "The DFT code and BoltzTraP2 26.3.1", "known_error": "We have no test on bands as narrow as its holes', whose masses depend strongly on the functional, and whose real carriers often hop as small polarons, while in our tests the electrons' masses of 12 semiconductors were 8% off HSE06's."}, "notes": ["A carrier's mass is the harmonic mean over directions.", "The distance to the next band is the least at one k-point, among the states within 0.1 eV of the edge.", "A density-of-states mass gives the effective density of states at 300 K, and can lie under the conductivity mass where a band isn't parabolic.", "Spin–orbit coupling on its heavy atoms can change the masses markedly.", "Values are capped at 50 mₑ. A heavier mass is only rough, and the interpolation's noise can make it far too light.", "Coordinates of k are in the reciprocal axes of the conventional cell.", "The remaining notes are on the crystal's structure and ground state.", "In a wide-gap oxide of Ti, V, Nb, Ta, Mo or W, the gap in r²SCAN is typically 0 to 15% below the measured edge of absorption, by our tests."], "structure": {"cell": {"a": 7.586, "b": 12.783, "c": 12.829, "alpha": 115.98, "beta": 90.2, "gamma": 90.25}, "sites": [["Nb", "2i", 0.1051, 0.2815, 0.4652], ["Nb", "2i", 0.1426, 0.7991, 0.9626], ["Nb", "2i", 0.3577, 0.2076, 0.0486], ["Nb", "2i", 0.3943, 0.7028, 0.5269], ["Te", "2i", 0.0505, 0.2353, 0.7122], ["Te", "2i", 0.1223, 0.4677, 0.2988], ["Te", "2i", 0.1281, 0.9859, 0.7988], ["Te", "2i", 0.2006, 0.5469, 0.0101], ["Te", "2i", 0.2875, 0.9468, 0.4813], ["Te", "2i", 0.3747, 0.5523, 0.724], ["Te", "2i", 0.3786, 0.0504, 0.2412], ["Te", "2i", 0.473, 0.2675, 0.8097], ["O", "2i", 0.0397, 0.5098, 0.1004], ["O", "2i", 0.0579, 0.424, 0.6212], ["O", "2i", 0.0631, 0.9286, 0.1102], ["O", "2i", 0.1056, 0.3826, 0.3856], ["O", "2i", 0.1125, 0.8791, 0.8687], ["O", "2i", 0.1255, 0.8994, 0.3511], ["O", "2i", 0.1258, 0.2454, 0.0712], ["O", "2i", 0.1281, 0.7536, 0.561], ["O", "2i", 0.1345, 0.1909, 0.5587], ["O", "2i", 0.1343, 0.7029, 0.0576], ["O", "2i", 0.1891, 0.1427, 0.3301], ["O", "2i", 0.1903, 0.641, 0.8234], ["O", "2i", 0.1916, 0.1393, 0.7529], ["O", "2i", 0.2911, 0.3409, 0.768], ["O", "2i", 0.3129, 0.5637, 0.3861], ["O", "2i", 0.3203, 0.0641, 0.8979], ["O", "2i", 0.3522, 0.6158, 0.6189], ["O", "2i", 0.3668, 0.1177, 0.136], ["O", "2i", 0.3731, 0.3295, 0.5016], ["O", "2i", 0.3736, 0.5991, 0.1476], ["O", "2i", 0.3811, 0.7946, 0.4333], ["O", "2i", 0.3759, 0.8316, 0.9937], ["O", "2i", 0.396, 0.3086, 0.9623], ["O", "2i", 0.4337, 0.8496, 0.6748], ["O", "2i", 0.4373, 0.3495, 0.1906], ["O", "2i", 0.4456, 0.9986, 0.4022]], "relaxed_in": "r²SCAN", "starting_structure": "a measured one from the Crystallography Open Database"}, "values": {"electron_mass_mₑ": 3.0, "electron_masses_by_direction_mₑ": {"at 18° from a": 1.5, "at 11° from [111]": 3.0, "along [01−1]": "over 50"}, "electron_density_of_states_mass_mₑ": 3.8, "effective_density_of_conduction_states_at_300_K_per_cm3": 1.9e+20, "conduction_bottom_at": "Γ", "distance_to_the_next_conduction_band_eV": 0.02, "hole_mass_mₑ": 12, "hole_masses_by_direction_mₑ": {"normal to the bc plane": 5.4, "along [011]": 17, "along [01−1]": "over 50"}, "hole_density_of_states_mass_mₑ": 7.8, "effective_density_of_valence_states_at_300_K_per_cm3": 5.4e+20, "valence_top_at": "near k = (0.44, −0.11, 0.22)", "distance_to_the_next_valence_band_eV": 0.01}, "ground_state": {"method": "r²SCAN", "program": "dft", "energy_above_hull_meV_per_atom": 0, "magnetic_order": "none"}, "notes_on_the_results": {"notes": ["Electrons, whose edge lies at Γ: 1.47 mₑ at 18° from a, 3.05 at 11° from [111] and 120 along [01−1], with a harmonic mean of 2.96. Their density-of-states mass, with all bands and valleys, is 3.84 mₑ. At the edge's own wavevector, the next band lies 0.03 eV higher. Among the states within 0.1 eV of the edge, that vertical distance falls to about 0.02 eV.", "Holes, whose edge lies at a point near k = (0.44, −0.11, 0.22): 5.38 mₑ normal to the bc plane, 17.0 along [011] and 110 along [01−1], with a harmonic mean of 11.8. Their density-of-states mass, with all bands and valleys, is 7.77 mₑ. At the edge's own wavevector, the next band lies 0.13 eV lower. Among the states within 0.1 eV of the edge, that vertical distance falls to about 0.01 eV."]}, "run_times": {"this_property": ["r²SCAN single point with band energies, 6 runs (76 atoms, 12 k-points): from 18 s (bands at 1 k-point) to 6.4 min (bands at 320 k-points) on 16 vCPUs, summing to 21 min.", "BoltzTraP2, band interpolation and Boltzmann transport (76 atoms, 17 bands, 482 irreducible k-points): 4 s on 4 vCPUs (AMD EPYC).", "Together these used 5.6 vCPU-hours."]}}